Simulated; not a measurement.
{"formula": "Ba3Y2O5F2", "space_group": "I4/mmm", "property": "effective masses", "method": {"name": "r²SCAN without spin–orbit coupling or phonons, as the bare bands' conductivity masses, averaged over each edge's carriers at 300 K", "program": "The DFT code and BoltzTraP2 26.3.1", "known_error": "In our tests against HSE06 with spin–orbit coupling, r²SCAN's mean masses were 8% off for the electrons of 12 semiconductors and 13% off for the holes of nine, which were mostly too light."}, "notes": ["A carrier's mass is the harmonic mean over directions.", "The distance to the next band is the least at one k-point, among the states within 0.1 eV of the edge.", "Values are capped at 50 mₑ. A heavier mass is only rough, and the interpolation's noise can make it far too light.", "Coordinates of k are in the reciprocal axes of the conventional cell.", "The remaining notes are on the crystal's structure and ground state.", "The gap in r²SCAN is typically 20 to 30% too narrow, by our tests."], "structure": {"cell": {"a": 4.399, "c": 22.491}, "sites": [["Ba", "2a", 0, 0, 0], ["Ba", "4e", 0, 0, 0.1765], ["Y", "4e", 0, 0, 0.4043], ["O", "2b", 0, 0, 0.5], ["O", "8g", 0, 0.5, 0.1075], ["F", "4e", 0, 0, 0.2947]], "relaxed_in": "r²SCAN", "starting_structure": "a calculated one, made by putting other elements into a structure from the Materials Project or the Crystallography Open Database and relaxing it with the learned potential PET-OMat"}, "values": {"electron_mass_mₑ": 0.56, "electron_masses_by_direction_mₑ": {"in the ab plane": 0.52, "along c": 0.65}, "electron_density_of_states_mass_mₑ": 0.57, "effective_density_of_conduction_states_at_300_K_per_cm3": 1.1e+19, "conduction_bottom_at": "Γ", "distance_to_the_next_conduction_band_eV": 0.05, "hole_mass_mₑ": 1.4, "hole_masses_by_direction_mₑ": {"in the ab plane": 0.92, "along c": "over 50"}, "hole_density_of_states_mass_mₑ": 4.7, "effective_density_of_valence_states_at_300_K_per_cm3": 2.6e+20, "valence_top_at": "zone-boundary point k = (0, 0, 1)", "distance_to_the_next_valence_band_eV": 0.0}, "ground_state": {"method": "r²SCAN", "program": "dft", "energy_above_hull_meV_per_atom": 21, "magnetic_order": "none"}, "notes_on_the_results": {"notes": ["The valence band comes within 0.02 eV of its top at Γ too.", "Holes, whose edge lies at the zone-boundary point k = (0, 0, 1): 0.92 mₑ in the ab plane and over 210 along c, with a harmonic mean of 1.37. Their band comes within 0.02 eV of that edge at Γ, where the gap counts as direct. Their density-of-states mass, with all bands and valleys, is 4.71 mₑ. Two bands meet at the edge."]}, "run_times": {"this_property": ["r²SCAN single point with band energies, 2 runs (12 atoms, 49 k-points): 8 s (bands at 1 k-point) and 28 s (bands at 35 k-points) on 4 vCPUs (AMD EPYC).", "r²SCAN single point with band energies, 5 runs (12 atoms, 49 k-points): from 11 s (bands at 164 k-points) to 19 s (bands at 320 k-points) on 16 vCPUs (AMD EPYC), summing to 71 s.", "BoltzTraP2, band interpolation and Boltzmann transport (12 atoms, 7 bands, 572 irreducible k-points): 15 s on 4 vCPUs (Intel Xeon).", "Together these used 22 vCPU-minutes."]}}